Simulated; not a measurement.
{"formula": "Y2CoCuAl4", "space_group": "Amm2", "property": "relaxed structure and formation energy", "method": {"name": "r²SCAN", "program": "dft", "known_error": "On alloys and other crystals with few anions or none in our tests, it missed measured formation enthalpies by 0.05 eV per atom and volumes by 1.5% on average. Its competing phases and elements may have used any of our builds. Put on one zero, their energies agreed within 0.13 meV per atom in nine of ten, but about one magnetic run in fifty ended in another state."}, "notes": ["A learned potential took the relaxation's first steps, and DFT finished it. No distortion of lower symmetry was looked for, except any that an order of spins or orbitals brings, so the crystal may be unstable against one.", "The hull is built from a list of measured and predicted phases of these elements, in the same method. Most of those were relaxed by a learned potential and then loosely by DFT, which in a few left the potential's cell as it was.", "In our tests the cohesive energies of 22 transition metals missed by 0.4 eV per atom on average, and a compound carries its elements' errors in proportion.", "The states at the Fermi level are averaged over about 0.1 eV.", "A label such as Y1 counts that element's sites, in the structure's order.", "Our list of phases has no other structure of this formula, so none was compared.", "r²SCAN puts the magnetic metals Cr, Fe and Co too low in energy beside many of their compounds, so one that has been made can seem unstable, most of all where that element is among its competing phases. In our tests, the formation energies of CoSb, Co₂P, Zr₂Co, HfCo₂, FeGe, FeSi and Cr₃Si lay about 0.1 to 0.2 eV per atom above measured ones, but those of Pt's alloys with Cr or Fe (CrPt₃, FePt, FePt₃ and Fe₃Pt) lay about as far below."], "structure": {"cell": {"a": 6.873, "b": 4.043, "c": 10.32}, "sites": [["Y", "2a", 0, 0, 0], ["Y", "2b", 0.5, 0, 0.1213], ["Co", "2a", 0, 0, 0.2731], ["Cu", "2b", 0.5, 0, 0.8424], ["Al", "4c", 0.189, 0, 0.719], ["Al", "4c", 0.301, 0, 0.4]], "relaxed_in": "r²SCAN", "before_relaxation": {"source": "a calculated one from the Open Quantum Materials Database", "space_group": "Amm2", "cell": {"a": 6.939, "b": 4.056, "c": 10.252}, "sites": [["Y", "2a", 0, 0, 0], ["Y", "2b", 0.5, 0, 0.1217], ["Co", "2a", 0, 0, 0.2744], ["Cu", "2b", 0.5, 0, 0.8414], ["Al", "4c", 0.1897, 0, 0.7174], ["Al", "4c", 0.3007, 0, 0.4027]]}}, "values": {"formation_energy_eV_per_atom": -0.519, "energy_above_hull_meV_per_atom": 14, "cohesive_energy_eV_per_atom": 4.42, "band_gap_eV": 0.0, "states_at_fermi_level_per_eV_per_atom": 0.41, "unenhanced_sommerfeld_coefficient_mJ_per_K2_per_mol_of_atoms": 0.97, "density_g_per_cm3": 4.73, "volume_Å3_per_atom": 17.92, "magnetic_order": "none", "dimensions_of_bonding": 3, "is_polar": true, "nearest_neighbours_Å": {"Co–Al": 2.45, "Cu–Al": 2.49, "Y–Co": 2.82, "Y–Cu": 2.88}, "neighbours": {"Y1": "3 Co (1 at 2.82 and 2 at 3.09 Å), 10 Al (4 at 3.07, 2 at 3.18 and 4 at 3.30 Å) and 2 Y at 3.66 Å", "Y2": "3 Cu (1 at 2.88 and 2 at 3.05 Å), 10 Al (4 at 3.11, 2 at 3.19 and 4 at 3.34 Å) and 2 Y at 3.66 Å", "Co": "6 Al (2 at 2.45 and 4 at 2.47 Å) and 3 Y (1 at 2.82 and 2 at 3.09 Å)", "Cu": "6 Al (2 at 2.49 and 4 at 2.51 Å) and 3 Y (1 at 2.88 and 2 at 3.05 Å)", "Al1": "2 Co at 2.47 Å, 1 Cu at 2.49 Å, 3 Al (1 at 2.60 and 2 at 2.86 Å) and 5 Y (2 at 3.11, 1 at 3.18 and 2 at 3.30 Å)", "Al2": "1 Co at 2.45 Å, 2 Cu at 2.51 Å, 3 Al (1 at 2.74 and 2 at 2.86 Å) and 5 Y (2 at 3.07, 1 at 3.19 and 2 at 3.34 Å)"}, "lowest_mixture_of_other_formulas": [{"formula": "YAl2", "space_group": "Fd-3m", "share_of_atoms": 0.375, "formation_energy_eV_per_atom": -0.581, "structure_is_from": "the Materials Project"}, {"formula": "YCuAl", "space_group": "P-62m", "share_of_atoms": 0.375, "formation_energy_eV_per_atom": -0.483, "structure_is_from": "the Materials Project"}, {"formula": "CoAl", "space_group": "Pm-3m", "share_of_atoms": 0.25, "formation_energy_eV_per_atom": -0.537, "structure_is_from": "the Materials Project"}], "energy_above_that_mixture_meV_per_atom": 14}, "notes_on_the_results": {"notes": ["The formation energy is relative to hcp Y (ferromagnetic in r²SCAN, unlike the real metal; the moments lower that metal by about 40 meV per Y atom), ferromagnetic fcc Co (lower in r²SCAN than its usual form), fcc Cu and fcc Al.", "No lower state came from starting with parallel or opposed spins."]}, "run_times": {"relaxation_and_ground_state": ["The learned potential PET-OMat, first guess at the structure, which DFT may not use (8 atoms): 9 s on 4 vCPUs (AMD EPYC).", "r²SCAN single point, 8 runs (8 atoms): from 9 s (240 k-points, light settings) to 29 s (600 k-points) on 4 vCPUs (AMD EPYC), summing to 2.4 min.", "r²SCAN single point, 4 runs (16 atoms, spin-polarised, light settings): from 13 s (120 k-points) to 22 s (150 k-points) on 16 vCPUs (AMD EPYC), summing to 70 s.", "r²SCAN relaxation (8 atoms, 300 k-points, 6 steps): 13 s on 16 vCPUs (AMD EPYC).", "r²SCAN single point with band energies (8 atoms, 320 k-points, bands at 286 k-points): 11 s on 16 vCPUs (AMD EPYC).", "Together these used 35 vCPU-minutes."]}}